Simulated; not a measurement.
{"formula": "Sr2Cu3Zn2", "space_group": "C2/m", "property": "optical response and colour of a metal", "method": {"name": "r²SCAN", "program": "dft", "known_error": "In our tests on 21 metals, its reflectance near 633 nm missed the measured one by 4 percentage points in the median, but by 19 to 28 in copper, TiN and AuAl₂, and in an earlier test by 38 in VN."}, "notes": ["The spectrum is that of independent particles, without local fields or spin–orbit coupling. The free electrons' damping isn't calculated, but taken as 0.1 eV. The transitions between bands are smeared by 0.1 eV, and their lifetimes, which would smooth peaks and dips, are left out.", "A reflectance is a flat surface's at normal incidence, and the colour is that of its mirror reflection in daylight. They and ε are means over polarisations. The film is free-standing and has that mean ε, and the sunlight is AM1.5G. The sphere is far smaller than the wavelength, and a value for a range is a mean over photon energy.", "r²SCAN puts the filled d bands of Cu too high, so any transitions from them begin too low, in a true metal by some tenths of an eV.", "The lowest plasmon is taken as the first energy at which ε₁ rises through zero with an ε₂ under 2, or under 5 if that zero is sharp. The strongest peak of energy loss can lie far higher. Over 8 eV ε₁ often grazes zero, so the plasmon can be many eV wide, and another zero could have counted. Its energy hasn't been tested against measurement."], "values": {"unscreened_plasma_energy_of_free_electrons_eV": 4.96, "least_unscreened_plasma_energy_over_polarisations_eV": 3.36, "polarisation_of_plasmon_and_onset": "in the direction in which the crystal conducts best", "lowest_plasmon_eV": 9.08, "interband_onset_eV": null, "reflectance_percent": {"450 nm": 45, "550 nm": 58, "633 nm": 65, "650 nm": 66}, "permittivity_at_633_nm": {"ε1": -8.0, "ε2": 8.0}, "interband_ε2": {"0.5 eV": 52, "0.75 eV": 47, "1 eV": 34, "1.25 eV": 21, "1.5 eV": 12, "2 eV": 7.7, "3 eV": 8.0, "5 eV": 3.4}, "plasmonic_quality_−ε1/ε2_at_633_nm": 1.0, "colour_CIELAB": {"L*": 81, "a*": 1, "b*": 12, "C*": 12}, "sunlight_absorbed_by_an_opaque_piece_percent": 33, "daylight_through_a_10_nm_film_percent": 46, "width_of_hyperbolic_range_eV": 0.0, "absorption_of_a_small_sphere_in_water_um2_per_um3": {"400 to 700 nm": 29, "700 to 1350 nm": 5.2}, "mean_interband_ε2_from_800_to_2500_nm": 32}, "structure": {"cell": {"a": 11.288, "b": 4.043, "c": 7.311, "beta": 119.37}, "sites": [["Sr", "4i", 0.367, 0, 0.2484], ["Cu", "2a", 0, 0, 0], ["Cu", "4i", 0.1672, 0, 0.4218], ["Zn", "4i", 0.3729, 0, 0.7977]], "relaxed_in": "r²SCAN", "starting_structure": "a calculated one from the Alexandria database"}, "ground_state": {"method": "r²SCAN", "program": "dft", "energy_above_hull_meV_per_atom": 71, "magnetic_order": "none"}, "notes_on_the_results": {"notes": ["The free electrons' plasma energy is 4.96 eV (5.7 along b, 5.5 at 46° from c and 3.4 at 16° from a). The plasmon is given for light polarised in the direction in which the crystal conducts best. With the transitions between bands, the lowest plasmon lies at 9.08 eV, where that polarisation's ε₁ rises through zero and ε₂, with the free electrons' part, is 1.3.", "Up to 8 eV, the mean ε₂ of the transitions between bands has a local peak of 8.2 at 2.9 eV. For light polarised in the direction in which the crystal conducts best, the ε₂ of the transitions between bands is already over 1 at 0.3 eV, the lowest energy that is looked at, so no onset is given. A clear window, in which it stays under 1 just above the plasmon, is looked for only where the plasmon lies under 5 eV.", "At 633 nm, by axis, ε is −14 + 7.2i along b, −8.3 + 6.9i at 44° from c and −1.5 + 9.8i at 15° from a. Depending on the polarisation, the reflectance runs from 45 to 80%, a contrast of 35 points.", "The absorption of a small sphere of it in water has no strong, clear peak between 0.5 and 5 eV, but rises to 121 μm² per μm³ by 5 eV. The sphere's plasmon needs ε₁ near −3.5 and a small ε₂.", "From 4.24 eV to 5.62 eV, ε₁ is negative for one polarisation and positive for another, and that is the widest of several such stretches. But to count as hyperbolic it has to be larger in size than ε₂ in both, and no such range is 0.05 eV wide. Within that stretch it comes nearest at 5.16 eV, where ε is −1.7 + 2.3i along b and 0.99 + 4.7i at 9° from a."]}, "run_times": {"this_property": ["r²SCAN single point with independent-particle optics (7 atoms, 432 k-points, 216-point k-mesh for the optics, 104 bands, k·p interpolation between the k-points): 97 s on 4 vCPUs (AMD EPYC)."]}}